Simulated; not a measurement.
{"step": "Co(acac)3* → Co(CH3C(O)CHC(CH2)O)(acac)2* + H*", "covered_by": "acac*, 3 in the cell, or 2.0 a nm²", "abbreviations": {"acac": "acetylacetonate, C5H7O2"}, "face": "CoSi₂(111)", "about": "Part of a network of reactions for the thermal atomic layer deposition of CoSi2 on itself. The slab was cut from the crystal at rev-vdW-DF2's lattice (a = 5.349 Å), and is 10.7 Å thick, with its lowest 50% of atoms held and Si outermost. In rev-vdW-DF2 it had the lowest surface energy of 18 endings of 9 low-index faces that aren't polar, each in its smallest cell, at chemical potentials midway between those of the film's equilibria with its two neighbouring solids. In rev-vdW-DF2's tests of this slab with Cl, CO and an adatom, a finer k-mesh than the energies' moved an energy of adsorption by up to 0.02 eV (1.6%), a wider cell (where the site was the same) by 0.01 eV (1.2%), and more held layers by 0.09 eV (7.5%), where the percentages are of those energies' mean size.", "method": "Plane-wave PAW DFT in our DFT code. rev-vdW-DF2 made the structures and vibrations, from starts that learned potentials proposed, and r²SCAN+rVV10, optB88-vdW and RPBE are single points on those structures. optB88-vdW is close kin to rev-vdW-DF2, so their agreement shows little. RPBE has no dispersion, so it binds large fragments too weakly, to the slab and to each other. A star marks what is adsorbed. Energies are electronic, with no zero-point energy unless they say so. PET-MAD ran with D3 dispersion. The slab is Co48Si96, with its lowest 72 atoms held, in a cell of 1.49 nm² by 35 Å, with a dipole correction. Its k-mesh is 2×2 shifted for structures and 3×3 shifted for energies, which are extrapolated from a Gaussian smearing of 0.2 eV. Each energy had a search for lower electronic states. rev-vdW-DF2's also tested for a magnet, and the other methods have spin only where it found one. In a bond or a structure the slab's atoms are marked (s) and the layer's (l), and z is from the slab's highest atom under the layer alone. Atoms count as bonded within 1.22 times the sum of their covalent radii plus 0.1 Å, and hollows of different stacking aren't told apart. Wavenumbers are with the slab held still, so by the reduced mass the stretch of a bond to one of its atoms is too low, by up to about half where that atom is much the lighter. The layer is held still too, so the stretch of a heavy atom's bond to one of its light atoms can be several times too low. The layer's copies are spectators, and whatever the equation names is added to them. Every structure has that same count, which stay whole on the slab but are arranged anew, and its energy is taken against the layer alone, as its own search arranged it, which needn't be the lowest way. What is added can squeeze the spectators into the rest of a small cell, which can cost more than on a wide face at this coverage. Only a metal atom that is added, bare or in a complex, may bond to spectators, and not if one of its ligands is their like. Any other bond to one counts as another species, and so as another step. Whether such a layer would form, or last at a process's temperature, isn't tested here. Each reactant and product is at its lowest found, in a cell of its own with the whole layer. But Co(acac)3* was sought by landing the free molecule, so a lower form may lie behind a barrier. A path may pass through such a form, and the values still count from the given one.", "the_layer_alone_in_rev-vdW-DF2": {"copies_by_their_bonds": {"O to 1 Si (×2)": 3}}, "search": "The learned potential PET-MAD began 18 scans and 40 guesses with the bonds half made, tried tops in 112 further arrangements of the spectators, and refined the lowest. DFT tried 1 of its lowest paths, and a lower one may exist. Moves between sites, of the spectators too, are taken to be faster than the step.", "known_errors": ["Against 15 barriers of small molecules on Ru, Rh, Ir and NiAl, derived from measurements (three are those of functionals that match molecular beams, one of them RPBE), the mean absolute error was 0.41 eV (46% of the mean size) in rev-vdW-DF2, 0.50 (55%) in r²SCAN+rVV10, 0.35 (39%) in optB88-vdW and 0.16 (18%) in RPBE. On average rev-vdW-DF2 put the 7 from the gas 0.56 eV (77%) too low, the 5 splittings on the surface 0.29 eV (31%) too low and the 3 recombinations 0.28 eV (22%) too high. In rev-vdW-DF2, 29 differences between them of over 0.2 eV (0.87 on average) were 58% off, and 86% had the right sign. So rev-vdW-DF2 missed our pass mark (0.2 eV and 25%, with differences under 50% off and 85% right in sign). RPBE met it. Trends between faces are barely tested. No measured case had a halogen, a precursor or a large ligand, or was on Mo or a silicide.", "In all 26 whole reactions that were checked against tabulated enthalpies (of metal halides, carbonyls and RuO₄), all four methods put the way from the gaseous precursor to the film too far uphill, by a mean 1.6 to 1.9 eV a molecule (47% to 57% of the mean size). Their spread doesn't show this error, and how it's shared among the steps is unknown.", "That check is of clean faces. Among spectators only two values were checked, water's binding among O on Ru and CO's barrier to burning among O on Rh (with 0.44 of a layer, against the measured 0.5), and the mean absolute error was 0.18 eV (20% of the mean size) in rev-vdW-DF2, 0.33 (37%) in r²SCAN+rVV10, 0.18 (21%) in optB88-vdW and 0.27 (30%) in RPBE. These are too few for a pass.", "A lower arrangement may exist. A fragment that is no step's reactant has seldom had such a start.", "Of 161 random states and tops on covered faces, a search twice as long from another seed found one lower by over 0.1 eV for 29 (18%), by 1.12 eV at most, and only a higher one for 25. It found one for 1 of the 2 that had none.", "In 14 random cases with no spin in the narrower cells, VASP's r²SCAN+rVV10 gave the saddles' heights over their two ends within 0.008 eV of this program's on average (1.0% of their mean size), and 0.04 eV at worst."], "outcome": "The top is a saddle that was converged on DFT's forces, with a negative curvature along its mode. DFT relaxations from its two sides gave the structures before and after it. Those could stop at 0.05 eV/Å, so either may be a shelf and no true minimum.", "top_above_the_reactants_eV": {"covered": {"rev-vdW-DF2": 1.3, "r²SCAN+rVV10": 1.25, "optB88-vdW": 1.34, "RPBE": 2.0, "range": "0.75 eV, 51% of their mean size (0.09 eV without RPBE)"}, "clean": {"rev-vdW-DF2": 0.94, "r²SCAN+rVV10": 0.87, "optB88-vdW": 1.05, "RPBE": 0.96}}, "top_above_the_free_molecule_eV": {"covered": {"rev-vdW-DF2": 0.38, "r²SCAN+rVV10": 0.24, "optB88-vdW": 0.03, "RPBE": 2.56, "range": "2.53 eV, 315% of their mean size (0.35 eV without RPBE)", "signs": "too near zero to tell"}, "clean": {"rev-vdW-DF2": 0.01, "r²SCAN+rVV10": -0.4, "optB88-vdW": -0.03, "RPBE": 2.49}}, "rise_of_the_top_from_the_clean_face_eV": {"rev-vdW-DF2": 0.37, "r²SCAN+rVV10": 0.65, "optB88-vdW": 0.07, "RPBE": 0.07, "range": "0.58 eV, 200% of their mean size (0.58 eV without RPBE)", "signs": "agree"}, "rates": {"about": "By transition-state theory, at kT/h over the highest in free energy of the top and the two sides, with no tunnelling, diffusion or count of equivalent paths. Where two fragments meet, a constant is per site, and is to be multiplied by both coverages. The adsorbate's atoms vibrate harmonically on a rigid slab, with imaginary modes and those under 50 cm⁻¹ raised to that, which understates the entropy of what is loosely bound. They leave out the layer's own vibrations and the entropy of its arrangements. The products apart have no energy here, so no rise to them is counted.", "°C": [200, 300, 400], "forward": {"rev-vdW-DF2_zero_point_change_to_the_top_eV": -0.18, "rev-vdW-DF2_prefactor_over_the_top_at_300_°C_per_s": "4.6e+11", "log10_rate_constant_per_s": {"rev-vdW-DF2": [-0.3, 1.8, 3.3], "r²SCAN+rVV10": [0.2, 2.3, 3.7], "optB88-vdW": [-0.7, 1.5, 3.0], "RPBE": [-7.8, -4.4, -2.0], "range": [8.0, 6.7, 5.7], "range_without_RPBE": [0.9, 0.8, 0.7]}}, "from_the_gas": {"about": "Of an ideal gas that is trapped at every collision, and then either leaves or takes this step, on 15 sites a nm². It assumes a free way to where the path begins, which may be a ready hole in the layer, so the real chance may be orders of magnitude lower.", "collisions_per_site_and_s_at_10_Pa": [4300.0, 3900.0, 3600.0], "log10_chance_per_collision_if_the_way_in_is_free": {"rev-vdW-DF2": [-10.3, -9.7, -9.2], "r²SCAN+rVV10": [-8.8, -8.5, -8.2], "optB88-vdW": [-6.6, -6.7, -6.7], "RPBE": [-33.5, -28.9, -25.6], "range": [26.9, 22.2, 18.9], "range_without_RPBE": [3.7, 3.0, 2.5]}}}, "in_rev-vdW-DF2": {"apart": {"Co(acac)3*": "it lies clear of the slab"}, "along_the_path": {"before": {"eV_against_the_top_on_the_structures_mesh": -1.22, "parting_C30–H33_Å": 1.1, "bonded": "it lies clear of the slab"}, "top": {"eV_against_the_top_on_the_structures_mesh": 0.0, "parting_C30–H33_Å": 1.57, "bonded": "H to 1 Si"}, "after": {"eV_against_the_top_on_the_structures_mesh": -1.47, "parting_C30–H33_Å": 2.57, "bonded": "C to 1 Si; H to 1 Co"}}, "at_the_top": {"bonds_to_the_slab_Å": {"H33–Si(s)": [1.76]}, "own_bonds_Å": {"C2–C6": 1.51, "Co1–O7": 1.9, "C6–O7": 1.28, "C6–C8": 1.4, "C8–C10": 1.4, "C10–C11": 1.51, "Co1–O15": 1.89, "C10–O15": 1.28, "C16–C20": 1.51, "Co1–O21": 1.89, "C20–O21": 1.28, "C20–C22": 1.4, "C22–C24": 1.4, "C24–C25": 1.51, "Co1–O29": 1.9, "C24–O29": 1.28, "C30–C34": 1.45, "Co1–O35": 1.88, "C34–O35": 1.3, "C34–C36": 1.41, "C36–C38": 1.39, "C38–C39": 1.51, "Co1–O43": 1.88, "C38–O43": 1.29}, "bader_charge_e": -0.47, "bader_charges_e": {"Co1": 1.44, "C2": 0.02, "C6": 0.76, "O7": -1.06, "C8": -0.06, "C10": 0.76, "C11": 0.02, "O15": -1.05, "C16": 0.02, "C20": 0.76, "O21": -1.06, "C22": -0.06, "C24": 0.76, "C25": 0.01, "O29": -1.05, "C30": -0.18, "C34": 0.7, "O35": -1.06, "C36": -0.06, "C38": 0.71, "C39": 0.02, "O43": -1.05}, "work_function_eV": {"the_layer_alone": 3.21, "with_it": 3.42}, "wavenumbers_cm-1": "1277i 19 30 36 44 49 53 62 68 75 76 86 89 91 101 133 136 152 174 181 189 198 202 232 237 245 250 256 265 267 277 289 304 372 382 390 423 427 433 450 455 470 543 545 559 611 619 646 652 656 663 673 675 684 712 753 755 765 809 931 932 933 935 937 964 983 1001 1002 1005 1005 1007 1013 1014 1015 1016 1018 1067 1171 1179 1181 1258 1261 1266 1307 1337 1340 1341 1342 1345 1387 1395 1405 1407 1416 1419 1419 1419 1421 1426 1428 1430 1457 1462 1492 1504 1507 1514 1547 1559 2940 2944 2946 2952 2957 2974 3002 3006 3009 3010 3014 3034 3043 3045 3050 3050 3051 3079 3105 3106", "to_the_nearest_spectators_Å": ["O35–H(l) 2.05", "H27–H(l) 2.29", "H31–H(l) 2.35"], "structure_Å": "Co1 0.00 0.00 5.77; C2 1.60 -3.68 6.87; H3 0.82 -4.01 7.57; H4 1.40 -4.19 5.91; H5 2.58 -3.99 7.24; C6 1.50 -2.19 6.66; O7 0.33 -1.78 6.32; C8 2.63 -1.39 6.84; H9 3.55 -1.87 7.15; C10 2.64 0.01 6.70; C11 3.89 0.80 7.01; H12 4.72 0.15 7.31; H13 3.68 1.51 7.82; H14 4.18 1.38 6.13; O15 1.65 0.73 6.33; C16 -2.20 0.81 9.21; H17 -1.60 0.23 9.93; H18 -3.26 0.70 9.46; H19 -1.90 1.86 9.32; C20 -1.89 0.34 7.81; O21 -0.65 0.42 7.49; C22 -2.92 -0.13 6.99; H23 -3.93 -0.15 7.40; C24 -2.73 -0.63 5.69; C25 -3.92 -1.23 4.97; H26 -4.85 -0.73 5.26; H27 -3.79 -1.16 3.88; H28 -4.00 -2.29 5.23; O29 -1.62 -0.66 5.05; C30 2.22 -0.13 2.32; H31 3.04 0.56 2.07; H32 2.60 -1.14 2.53; H33 1.50 -0.70 1.05; C34 1.30 0.39 3.32; O35 0.86 -0.48 4.17; C36 0.94 1.76 3.32; H37 1.32 2.38 2.51; C38 0.06 2.33 4.24; C39 -0.33 3.78 4.09; H40 0.29 4.39 4.77; H41 -1.38 3.92 4.38; H42 -0.18 4.14 3.06; O43 -0.48 1.74 5.25; Si(s) 2.18 0.44 -0.11; H(l) 0.32 -2.38 3.61; H(l) -2.64 0.58 2.94; H(l) 4.78 0.19 3.62"}}, "notes": ["Co(acac)3* is bound differently on the clean face (C to 1 Si; C to 1 Co; O to 1 Si), so the two faces' values are of unlike states.", "In RPBE the reactant lies above the free molecule at this structure, so barriers and rates from that state mean little there."], "run_times": ["a search for a fragment's layers with the learned potential PET-MAD (270 atoms): 12,859 s on 16 vCPUs (AMD EPYC).", "anneals by molecular dynamics, and relaxations with a learned potential, and not DFT (186 atoms): 132 s on one shared H100.", "relaxations with a learned potential, and not DFT (186 atoms): 3 s on one shared H100.", "rev-vdW-DF2 relaxation of a slab in our DFT code, 4 runs (186 atoms): 328 to 810 s each on 16 vCPUs (AMD EPYC).", "rev-vdW-DF2 single point on a slab in our DFT code, with a search for lower electronic states, 2 runs (186 atoms): 54 to 1,056 s each on 16 vCPUs (AMD EPYC).", "a search for a fragment's poses with the learned potential PET-MAD (187 atoms): 3,023 s on 16 vCPUs (AMD EPYC).", "a search for a step's saddles with the learned potential PET-MAD, 2 runs (187 to 229 atoms): 4,091 to 4,274 s each on 16 vCPUs (AMD EPYC, Intel Xeon).", "a search for a fragment's poses among spectators with the learned potential PET-MAD (229 atoms): 2,033 s on 16 vCPUs (AMD EPYC).", "rev-vdW-DF2 search for a saddle and its ends in our DFT code, with the learned potential PET-MAD choosing the steps (229 atoms): 902 s on 32 vCPUs (AMD EPYC).", "a run of our DFT code that needed more memory (186 atoms): 313 s on 16 vCPUs (AMD EPYC).", "rev-vdW-DF2 single point on a slab in our DFT code, with a search for lower electronic states, 2 runs (186 to 229 atoms): 450 to 1,166 s each on 32 vCPUs (AMD EPYC, Intel Xeon).", "r²SCAN+rVV10 single point on a slab in our DFT code, with a search for lower electronic states (186 atoms): 766 s on 16 vCPUs (Intel Xeon).", "optB88-vdW single point on a slab in our DFT code, with a search for lower electronic states (186 atoms): 116 s on 16 vCPUs (AMD EPYC).", "RPBE single point on a slab in our DFT code, with a search for lower electronic states (186 atoms): 174 s on 16 vCPUs (Intel Xeon).", "r²SCAN+rVV10 single point on a slab in our DFT code, with a search for lower electronic states (229 atoms): 578 s on 32 vCPUs (Intel Xeon).", "optB88-vdW single point on a slab in our DFT code, with a search for lower electronic states (229 atoms): 91 s on 32 vCPUs (AMD EPYC).", "RPBE single point on a slab in our DFT code, with a search for lower electronic states (229 atoms): 66 s on 32 vCPUs (AMD EPYC).", "rev-vdW-DF2 force constants of an adsorbate by finite differences in our DFT code, 8 runs (229 atoms): 1,276 to 1,789 s each on 16 vCPUs (AMD EPYC)."]}